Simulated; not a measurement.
{"formula": "Na2Pa2Te5", "space_group": "Cmce", "property": "magnetic ground state among collinear orders", "method": {"name": "r²SCAN+rVV10", "program": "dft", "known_error": "On compounds of Ce, Yb and the actinides in our tests, it told rightly whether a magnet has a net moment or is an antiferromagnet in 29 of 41, and gave moments to 30 of 43 that have no magnetic order. Its competing phases and elements may have used any of our builds. Put on one zero, their energies agreed within 0.13 meV per atom in nine of ten, but about one magnetic run in fifty ended in another state."}, "notes": ["The moments are spins alone, and a site's is that within a sphere whose radius is about 0.4 of its atom's shortest bond.", "A label such as Te1 counts that element's sites, in the structure's order.", "The values with spin–orbit coupling rest on a further run, with no atom moved and the spins started along c. All the others leave it out.", "Few compounds of Pa have been made, so a missing competing phase is likelier than usual.", "A partly filled 5f shell has several states in r²SCAN, and a calculation can end in one that is up to 0.1 eV per atom above the lowest, with another gap and another ranking of the magnetic orders. In our tests, r²SCAN's volumes for metals with moments on uranium, plutonium or americium ran from 6% too small to 15% too large."], "caution": "Some of these results are doubtful; see the notes after them.", "values": {"magnetic_order": "ferromagnetic", "kind_of_order_is_decided_in_this_method": false, "net_moment_μB_per_formula_unit": 2.0, "magnetisation_T": 0.084, "site_moments_μB": {"Pa": 0.97, "Te1": -0.06, "Te2": -0.05}, "with_spin_orbit": {"sizes_of_spin_moments_μB": {"Pa": 0.86}, "net_spin_moment_μB_per_formula_unit": 1.86}, "without_it_on_the_same_k_points": {"sizes_of_spin_moments_μB": {"Pa": 0.97}, "net_spin_moment_μB_per_formula_unit": 2.0}, "list_of_orders": [{"order": "spins opposed in none of the Pa–Pa pairs at 3.59 Å, none at 4.49 Å, none at 6.29 Å, none at 6.51 Å and all at 8.00 Å", "energy_meV_per_magnetic_atom": 0.0}, {"order": "parallel spins", "energy_meV_per_magnetic_atom": 0}, {"order": "spins opposed in none of the Pa–Pa pairs at 3.59 Å, half at 4.49 Å, all at 6.29 Å, all at 6.51 Å and half at 8.00 Å", "energy_meV_per_magnetic_atom": 1.2}, {"order": "spins opposed in none of the Pa–Pa pairs at 3.59 Å, all at 4.49 Å, none at 6.29 Å, none at 6.51 Å and all at 8.00 Å", "energy_meV_per_magnetic_atom": 5.8}]}, "structure": {"cell": {"a": 15.676, "b": 8.4, "c": 8.421}, "sites": [["Na", "8d", 0.2009, 0, 0], ["Pa", "8f", 0, 0.1453, 0.3439], ["Te", "4a", 0, 0, 0], ["Te", "16g", 0.1294, 0.1519, 0.6479]], "relaxed_in": "r²SCAN+rVV10", "starting_structure": "a calculated one from the Alexandria database"}, "ground_state": {"method": "r²SCAN+rVV10", "program": "dft", "energy_above_hull_meV_per_atom": 34}, "notes_on_the_results": {"notes": ["By their coarse meshes of k-points, the list's energies can be several meV off.", "The moments on protactinium are the spins alone, without the orbital moment, which opposes the spin and is usually as large or larger. The real moments on protactinium, and their order, may be quite different, and in many such metals they vanish.", "The magnetic order is undecided, since the lowest states are too close to rank with confidence. One of them has opposed spins and no net moment, and the values are for another. The pairs that Te bridges at over 140° are Pa–Te–Pa at 6.29 Å (180°) and 6.51 Å (180°).", "This is the lowest state found from 13 collinear starts. The list's distances and energies, per Pa, are from rougher runs with fewer k-points, on the structure relaxed from parallel spins. With the full k-points, and relaxed only where that promised a gain, the best other state lies within 0.1 meV per Pa of it. The list leaves out further states, from +6.0 up.", "In r²SCAN+rVV10, a gap as narrow as this crystal's is often half the real one, or less."]}}